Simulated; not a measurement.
{"formula": "SrAuGe", "space_group": "P-6m2", "property": "plasma frequency and Fermi velocity", "method": {"name": "r²SCAN", "program": "The DFT code and BoltzTraP2 26.3.1", "known_error": "In our tests on 28 metals, its plasma frequencies missed the measured ones by 13% in the median and were mostly too high, most of all in the magnets Fe and FeSn, at 1.7 and 2.6 times the measured."}, "notes": ["BoltzTraP2 interpolated the bands from 216 irreducible k-points. The sums over the Fermi surface are at 300 K, without spin–orbit coupling. The plasma frequency is Drude's, unscreened. All electrons are taken to have one mean free path λ, which isn't calculated. Correlations that make electrons heavier are left out."], "caution": "The crystal's structure or ground state is in some doubt; see the notes after the results.", "values": {"plasma_frequency_eV": 4.61, "rms_fermi_velocity_1e5_m_per_s": 6.54, "resistivity_times_mean_free_path_1e-16_ohm_m2": 16.7, "lowest_plasma_frequency_eV": 3.71, "highest_plasma_frequency_eV": 4.99, "resistivity_times_mean_free_path_along_best_axis_1e-16_ohm_m2": 16.0, "resistivity_times_mean_free_path_along_worst_axis_1e-16_ohm_m2": 18.1}, "structure": {"cell": {"a": 4.433, "c": 4.458}, "sites": [["Sr", "1a", 0, 0, 0], ["Au", "1d", "1/3", "2/3", 0.5], ["Ge", "1f", "2/3", "1/3", 0.5]], "relaxed_in": "r²SCAN", "starting_structure": "a calculated one, made by putting other elements into a structure from the Materials Project or the Crystallography Open Database and relaxing it with the learned potential PET-OMat"}, "ground_state": {"method": "r²SCAN", "program": "dft", "energy_above_hull_meV_per_atom": 5, "magnetic_order": "none"}, "notes_on_the_results": {"notes": ["The plasma frequency is 4.99 eV in the ab plane and 3.71 along c, with a root mean square of 4.61. On their own k-mesh, these sums have 0.48 states per eV and atom at the Fermi level.", "The resistivity times λ is 16.0 × 10⁻¹⁶ Ω m² in the ab plane and 18.1 along c, with a harmonic mean of 16.7.", "The remaining notes are on the crystal's structure and ground state.", "The crystal lies 5 meV per atom above another structure of this formula, one from our own calculations in space group Imm2."]}, "run_times": {"this_property": ["r²SCAN single point with band energies, 3 runs (3 atoms, 9×9×9 k-mesh): from 11 s (bands at 96 k-points) to 20 s (bands at 320 k-points) on 4 vCPUs (AMD EPYC), summing to 43 s.", "BoltzTraP2, band interpolation and Boltzmann transport, 2 runs (3 atoms, 4 bands): 9 s (216 irreducible k-points) and 11 s (96 irreducible k-points) on 4 vCPUs (AMD EPYC).", "Together these used 4.2 vCPU-minutes."]}}